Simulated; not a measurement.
{"formula": "Li2USnSe4", "space_group": "P2/m", "property": "magnetic ground state among collinear orders", "method": {"name": "r²SCAN", "program": "dft", "known_error": "On compounds of Ce, Yb and the actinides in our tests, it told rightly whether a magnet has a net moment or is an antiferromagnet in 29 of 41, and gave moments to 30 of 43 that have no magnetic order. Its competing phases and elements may have used any of our builds. Put on one zero, their energies agreed within 0.13 meV per atom in nine of ten, but about one magnetic run in fifty ended in another state."}, "notes": ["The moments are spins alone, and a site's is that within a sphere whose radius is about 0.4 of its atom's shortest bond.", "A label such as Se1 counts that element's sites, in the structure's order.", "The values with spin–orbit coupling rest on a further run, with no atom moved and the spins started along c. All the others leave it out. A small change in an actinide's spin doesn't show that the coupling matters little.", "A partly filled 5f shell has several states in r²SCAN, and a calculation can end in one that is up to 0.1 eV per atom above the lowest, with another gap and another ranking of the magnetic orders.", "The moments on uranium are the spins alone, without the orbital moment, which opposes the spin and is usually as large or larger. The real moments on uranium, and their order, may be quite different, or they may vanish.", "r²SCAN puts the filled 5f levels of uranium too high and the empty ones too low, so the real gap may be much wider than r²SCAN's."], "caution": "Some of these results are doubtful; see the notes after them.", "values": {"magnetic_order": "ferromagnetic", "kind_of_order_is_decided_in_this_method": false, "net_moment_μB_per_formula_unit": 2.0, "magnetisation_T": 0.12, "site_moments_μB": {"U": 2.02, "Se1": -0.04, "Se2": -0.06}, "with_spin_orbit": {"sizes_of_spin_moments_μB": {"U": 1.9}, "net_spin_moment_μB_per_formula_unit": 1.91}, "without_it_on_the_same_k_points": {"sizes_of_spin_moments_μB": {"U": 2.02}, "net_spin_moment_μB_per_formula_unit": 2.0}, "list_of_orders": [{"order": "spins opposed in all of the U–U pairs at 4.15 Å, none at 6.84 Å and all at 7.34 Å", "energy_meV_per_magnetic_atom": -24}, {"order": "spins opposed in all of the U–U pairs at 4.15 Å, all at 6.84 Å and none at 7.34 Å", "energy_meV_per_magnetic_atom": -24}, {"order": "spins opposed in none of the U–U pairs at 4.15 Å, all at 6.84 Å and all at 7.34 Å", "energy_meV_per_magnetic_atom": -1.6}, {"order": "parallel spins", "energy_meV_per_magnetic_atom": 0}]}, "structure": {"cell": {"a": 6.836, "b": 4.148, "c": 7.337, "beta": 110.58}, "sites": [["Li", "1a", 0, 0, 0], ["Li", "1f", 0, 0.5, 0.5], ["U", "1e", 0.5, 0.5, 0], ["Sn", "1g", 0.5, 0, 0.5], ["Se", "2m", 0.2462, 0, 0.7546], ["Se", "2n", 0.2487, 0.5, 0.2286]], "relaxed_in": "r²SCAN", "starting_structure": "a calculated one from the Alexandria database"}, "ground_state": {"method": "r²SCAN", "program": "dft", "energy_above_hull_meV_per_atom": 37}, "notes_on_the_results": {"notes": ["By their coarse meshes of k-points, the list's energies can be several meV off.", "The magnetic order is undecided, since the states that were compared may fill their orbitals differently. The values are for the one that ends lowest.", "This is the lowest state found from nine collinear starts. The list's distances and energies, per U, are from rougher runs with fewer k-points, on the structure relaxed from parallel spins. With the two compared states relaxed and with the full k-points, the best other state lies 9.0 meV per U higher. The list leaves out further states, from +0.1 up.", "The rougher runs and the final ones disagree by far more than their k-points explain, so they probably reached different fillings of the orbitals. So the differences from parallel spins in the list aren't couplings of the spins, and the order is in doubt."]}}